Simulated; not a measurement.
{"formula": "MnAl12", "space_group": "Im-3", "property": "dilute substitutional solute", "of": {"solute": "Ga"}, "method": {"name": "r²SCAN supercell, relaxed in a fixed cell and corrected for its strain", "program": "dft", "known_error": "In pure non-magnetic metals, plain r²SCAN missed 22 measured heats of solution by 0.13 eV on average and up to 0.5, 32 changes of volume by 0.6 Å³ and up to 3.8, with transition metals' the worst, and 18 bindings with a vacancy by 0.07 eV and up to 0.2, and all three heats at saturation were 0.3 to 0.7 eV too high; no compound was checked; no magnet was checked in this functional."}, "notes": ["One atom of Ga took the place of one of Al or Mn in an antiferromagnetic supercell of 52 atoms that repeats every 10.5 Å, and the atoms were relaxed in the fixed cell. Each of two unlike sites was calculated.", "The remaining notes are on the crystal's structure and ground state.", "r²SCAN can give a metal moments that are too large, or that the real one lacks, and can choose the wrong order."], "structure": {"cell": {"a": 7.457}, "sites": [["Mn", "2a", 0, 0, 0], ["Al", "24g", 0, 0.1868, 0.3042]], "relaxed_in": "r²SCAN", "starting_structure": "a calculated one from the Materials Project"}, "values": {"replaces": "Al", "heat_of_solution_from_its_element_eV": 0.07, "chemical_potential_of_the_replaced_atom_for_that_heat_from_its_element_eV": 0.0, "heat_of_solution_at_saturation_eV": 0.07, "change_of_volume_Å3_per_solute_atom": 0.5}, "ground_state": {"method": "r²SCAN", "program": "dft", "energy_above_hull_meV_per_atom": 3, "magnetic_order": "antiferromagnetic"}, "notes_on_the_results": {"notes": ["Its heat of solution on Al is 0.07 eV, counted from α-Ga (space group Cmce). That is for the growth of the host that favours the solute most, with a chemical potential, counted from the element at 0 K, of 0.00 eV for Al, in equilibrium with elemental Al. The heat would be 1.69 eV on Mn, in the growth that favours each. None of the compounds of Ga that were calculated would form first in that growth, so the heat at saturation is the same. The higher the heat at saturation, the less dissolves.", "With the Ga on Al, relaxing moves the nearest atoms: 1 Mn by 0.01 Å outwards; 10 Al by under 0.01 Å on average. The Ga ends 0.04 Å off the site, and as nearest neighbours has 1 Mn at 2.70 Å and 10 Al at 2.73 to 2.92 Å. By the cell's stress and the host's bulk modulus, each atom of Ga would swell the crystal by 0.5 Å³, or 3% of a mean atom's volume. The Ga has next to no moment.", "On Mn the Ga would change the volume by +11.6 Å³, and has 12 Al at 2.78 Å.", "No site between the atoms was calculated. Each cell was relaxed again after the Ga had been pushed 0.3 Å off its place, so that no symmetry could hold it. That gained no more than 0.02 eV. A lower form may still have been missed. Zero-point motion and the entropy of vibrations are left out."]}, "run_times": {"this_property": ["Choice of a supercell: 2 s on 16 vCPUs (AMD EPYC).", "r²SCAN single point (26 atoms, 432 k-points, spin-polarised): 8 s on 16 vCPUs (AMD EPYC).", "r²SCAN single point, 4 runs (spin-polarised): from 10 s (26 atoms, 432 k-points) to 2.8 min (52 atoms, 6×6×6 k-mesh) on 16 vCPUs (AMD EPYC), summing to 3.8 min.", "r²SCAN relaxation in a fixed cell, 6 runs (52 atoms, 3×3×3 k-mesh, spin-polarised): from 18 s (4 steps) to 66 s (5 steps) on 16 vCPUs (AMD EPYC), summing to 4.0 min.", "Together these used 2.1 vCPU-hours.", "Its runs, timed or not, include those on the perfect crystal, but not any shared ones behind its elements' energies and its competing phases."]}}